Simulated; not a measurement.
{"film": "Ni", "face": "Ni(111)", "precursor": "Ni(EtCp)2", "co_reactants": ["O2", "CH3OH"], "abbreviations": {"EtCpH": "1-ethylcyclopentadiene, C7H10", "EtCp": "ethylcyclopentadienyl, C7H9"}, "about": "A calculated cycle of thermal atomic layer deposition (ALD), in growth on one face of the film itself, so it says nothing of nucleation on another material. Its values are calculated, and use a measurement only where they say so. The precursor and the process may never have been tried, and volatility wasn't calculated. * marks an adsorbed species, (g) a gas and (s) a solid. Formulas show which atoms are joined, and no multiple bonds.", "caveat": "In rev-vdW-DF2's tests of this slab with Cl, CO and an adatom, a finer k-mesh than the energies' moved an energy of adsorption by up to 0.01 eV (0.8%), a wider cell (where the site was the same) by 0.007 eV (0.4%), and more held layers by 0.01 eV (0.6%), where the percentages are of those energies' mean size. r²SCAN+rVV10 makes the clean slab a stronger magnet than rev-vdW-DF2 does (0.81 μB an atom against 0.65), and can stand apart on it: counted from CH₄ and H₂, it puts a C atom 0.48 eV higher, against at most 0.13 on the pure metals without spin.", "series": ["Thermal ALD on Ni(111) with O2 and then CH3OH, in which the metal's precursor changes", "Thermal ALD on Ni(111) from Ni(EtCp)2, in which the co-reactant changes", "Thermal ALD from Ni(EtCp)2 and O2 and then CH3OH, in which the film or its face changes"], "conditions": "Ni(EtCp)2 at 10 Pa for 2 s, then O2 at 100 Pa for 10 s, then CH3OH at 100 Pa for 10 s, each followed by 5 s in vacuum.", "method": {"slab": "The slab was cut from the crystal at rev-vdW-DF2's lattice (a = 3.497 Å), and is 6.1 Å thick, with its lowest 50% of atoms held. It's a magnet in rev-vdW-DF2, with up to 0.7 μB on an atom, and the learned potentials that proposed its structures take no spin.", "dft": "Plane-wave PAW DFT in our DFT code. Each adsorbed fragment and each step was calculated alone on a slab about 11 to 14 Å wide. Learned potentials proposed poses and paths, and rev-vdW-DF2 gave the structures and the adsorbates' harmonic vibrations. r²SCAN+rVV10, optB88-vdW and RPBE are single points on those. optB88-vdW is close kin to rev-vdW-DF2, so their agreement shows little. RPBE has no dispersion, and can leave a molecule unbound on those structures, which acts as a false barrier to its landing, so its kinetics means little for bulky precursors.", "network": "The steps were listed by rule: the loss of each ligand, the scissions of small fragments, chosen transfers of H and of ligands, and the ways to volatile products. A step outside that list may be faster. A metal complex or silane that any of our cycles doses is taken only in the pose in which it lands, even where a step makes it on the face. Some have a form that is lower by 0.2 to about 2 eV, so such a step can be far too slow. A larger ligand breaks down only by the one or two routes that a rough search with the learned potential PET-MAD found easiest, and takes H in one order. That choice matters: for one Ru precursor, adding other cycles' carbon fragments cut the growth 7 to 600 times, and the precursor's own deposition thousands of times.", "rates": "Harmonic transition-state theory, on the adsorbates' own modes less a saddle's lowest, with those under 50 cm⁻¹ raised to that, and ideal gases with their full entropy. There's no tunnelling, and equivalent paths count once. Diffusion and a molecule's landing in its adsorbed state are assumed to have no barrier. An atom joins or leaves a solid, with no barrier, as a bare adatom. On a flat face a lone one usually lies well above the solid, so the last ligand may leave more easily at a real step or island. A metal atom can also do so with one of the face's O, as at a kink, and in a further run with one halogen. Either can give etching, which may or may not be real. Where DFT's layers of a compound film's own elements, or of Al or Zn, gather into islands, atoms also pass straight between those and the solids, which can speed etching as well as growth, though a step's values are a lone adatom's. Other atoms first have to leave theirs.", "simulation": "Our own mean-field rate equations, with 15 sites a nm² and nothing fitted to measurements, ran from the clean face for up to 100 cycles. Residues can go on building up for thousands, so even a growth that isn't marked as still changing may later fall, or stop. By-products never return, one with a metal, Si or B but no C or H leaves no faster than its vapour pressure in that functional allows (where it isn't also a reactant, and the calculated solids and 100 Pa of O2 can make it up; RPBE's is often many powers of ten above the others', and can give false etching), and the face keeps its structure. In a cycle, residues stay on top and block the face, and a solid that their chemical potentials favour is only noted. The precursor was also run by itself, on the steps that all its cycles on this face share, and once more with its metal's carbides, nitrides, oxides and phosphides free to grow and one atomic layer of the film within reach. Any carbon of its own can also become graphite, with no barrier, in a third such run, and in no other. In those three its own O, and its N except on a nitride, are crowded as its other fragments are. No other solid has a surface of its own, so the model can miss the growth of an oxide that ends a real window. The cycles ended sooner only where they repeated exactly, or were very slow to integrate. Any others are marked as still changing if their deposit varied by over 5% plus 0.005 atoms a nm² in the last 30, unless they swing. A swing's mean can depend on the time steps. Bare foreign adatoms that are under 1e-20 a site name no solid, unless the face also holds islands of them, or bare carbon chains.", "crowding": "A fragment's binding weakens as in DFT's layers of it, or of one with the same two or more atoms other than H, and steeply beyond the densest, which a small cell can make too sharp for a large ligand. Any other, and NH3, is raised by the layer's spreading pressure times its van der Waals footprint, and if it's volatile by at most its binding. Any attraction in DFT's layers is left out, unless single atoms gather into islands. A gas with a calculated vapour pressure counts as volatile above 1e-4 Pa, a sharp switch that can itself start or stop the growth. Only this cycle's own layers lend their curves, so another cycle on this face may crowd the same fragment differently. A molecule that may lie on top of the layer takes almost no room, so one that evaporates slowly can pile up past a layer. A metal complex's saddle is raised as its reactants are, and any other by the mean of its two sides. There are no hydrogen bonds between unlike species, so NH3 and H2O are hindered too much. In 5678 of our rev-vdW-DF2 calculations of a fragment or a saddle in a layer of another, made after this rule was chosen, the mean rise was 0.52 eV, and 0.80 eV by this rule, whose mean error was 0.50 eV (77% of the rises' mean size). 40% of those layers were of O, CO, Cl or F, and 75% on pure metals. A full layer can jam, since a step's products need their whole size in it, which can give a false lack of growth. Growth can be very sensitive to those sizes: making one residue 7% smaller cut one cycle's a hundredfold, and giving fragments that differ only in H their own sizes, in place of one, moved some onsets by over 200 K, in several functionals alike. The model also assumes that H crowds only H, that bare metal atoms crowd only each other, that a co-reactant's own O, N, halogen, Si, B, Al or Zn species crowd only each other (but for O beside a halide or oxide precursor), and that all the rest crowd each other. In DFT's layers those groups do crowd each other. The assumption stands in for a real layer's defects and for reactions on top of it, so the groups' amounts can add up to more than a real face holds. One further run has a single group. Where a layer was calculated in two cells, and its lone fragment binds more strongly in the wider one than in the narrower, that gain is left out, as is any smaller repulsion."}, "checks_against_measurements": ["This model missed our pass mark against published processes (70% of each outcome right, and temperatures within 50 K, better than guessing their median and 75% in order). So did an earlier version, whose cases guided its changes. It ran at its own doses, on flat faces, and is fitted to no case, but wasn't built blind to any. Growth counted, self-limited or not, at any temperature that the paper tried, unless one foreign solid stayed favoured. The figures are rev-vdW-DF2's. Its new cases are too few for a pass. Of 6 processes that grew the metal, it grew it in 3, but all of those are just old cases with one more dose. In 6 that grew an oxide or a nitride, it grew no metal, but nothing else either. For 7 precursors, its temperatures of decomposition were a mean 219 K from the published ones (42% of the absolute temperature; +162 K with its sign), or 120 K (23%; +40 K) if their carbon can become graphite, against 85 K for guessing their median. Many of the published ones are only upper bounds, and one is disputed. On the old cases, which are no test of the changes, it grew the metal in 19 of the 24 that did (RPBE in 4, and rev-vdW-DF2 in 2 if every adsorbate crowds every other), and wrongly in 3 of the 11 that didn't. It was off by 78 K (16%; +58 K) in 18 lowest reported temperatures of growth, against 47 K for guessing, and by 267 K (50%; +255 K) in 8 of decomposition, or 126 K (24%; +37 K) with graphite, against 86 K. Temperatures outside 50 to 650 °C count as those ends, and without graphite 9 of the 15 precursors didn't decompose below 650 °C. Most of the processes that grew the metal burn the ligands of Ru, Rh or Ir, and none confirms the model's growth from a chloride, or of a silicide or an aluminide.", "The model also missed our pass mark on published processes for Co, Cu, Ni, Pt, W and four nitrides, with no silicide or aluminide among them. They were listed beforehand, but the model was then changed after runs on closely related cycles, and a few weren't calculated. In rev-vdW-DF2 it grew the metal in 13 of 15 that did (7 if every adsorbate crowds every other, and 4 in RPBE), though two of those were only a Cu precursor's own decomposition. The count stayed at 13 until more of nitrogen's steps were added, which made it 14, but that came after these results had been seen, so the gain is no test. It grew the metal in just 2 of 12 more that had been set aside as poorer tests. It grew a conducting nitride in 2 of 10 that did, and only from 450 °C. Of 28 that gave an oxide, another nitride or nothing, it wrongly grew the conductor in 11 (4 with that crowding), and nothing in 14. With O₂ or O₃ as the only co-reactant, all 12 processes of Co, Cu, Ni and W really gave oxides, but it gave the metal in 7. It was off by a mean 122 K (23% of the absolute temperature; +89 K with its sign) in 11 lowest reported temperatures of growth, most of all on the nitrides, against 79 K for guessing their median. In 11 temperatures of decomposition, many only bounds and none on Cu or Ni, it was off by 264 K (51%; +264 K), or 135 K (26%; +84 K) with graphite, against 66 K. Those figures count as 650 °C the 2 that didn't grow below that, and the 7 that didn't decompose (1 with graphite).", "Against the tabulated enthalpies of 26 whole reactions of 12 precursors (halides, carbonyls and RuO₄), for each molecule of precursor, the mean absolute error was 1.57 eV (47% of the mean size) in rev-vdW-DF2, 1.59 (47%) in r²SCAN+rVV10, 1.94 (57%) in optB88-vdW and 1.76 (52%) in RPBE. Every one was too far uphill in every method, so the methods' spread doesn't show this error. VASP repeated three of them in all but RPBE, and was a further 0.05 to 0.36 eV uphill (2% to 13% of the error). In rev-vdW-DF2, 93 differences between them of over 0.3 eV (5.1 on average) were 15% off, and 95% had the right sign. So rev-vdW-DF2 missed our pass mark (0.5 eV and 15%). For 3 that burn two precursors' ligands, the mean absolute error was 5.53 eV (8.9% of the mean size) in rev-vdW-DF2, 4.46 (7.1%) in r²SCAN+rVV10, 5.67 (9.1%) in optB88-vdW and 4.88 (7.8%) in RPBE. So rev-vdW-DF2 missed our pass mark (the same).", "Against 15 barriers of small molecules on Ru, Rh, Ir and NiAl, derived from measurements (three are those of functionals that match molecular beams, one of them RPBE), the mean absolute error was 0.41 eV (46% of the mean size) in rev-vdW-DF2, 0.50 (55%) in r²SCAN+rVV10, 0.35 (39%) in optB88-vdW and 0.16 (18%) in RPBE. On average rev-vdW-DF2 put the 7 from the gas 0.56 eV (77%) too low, the 5 splittings on the surface 0.29 eV (31%) too low and the 3 recombinations 0.28 eV (22%) too high. In rev-vdW-DF2, 29 differences between them of over 0.2 eV (0.87 on average) were 58% off, and 86% had the right sign. So rev-vdW-DF2 missed our pass mark (0.2 eV and 25%, with differences under 50% off and 85% right in sign). RPBE met it. Trends between faces are barely tested. No measured case had a halogen, a precursor or a large ligand, or was on Mo or a silicide.", "Against 9 binding energies of H, O and small molecules on Ru, Rh and Ir, derived from measurements, the mean absolute error was 0.33 eV (29% of the mean size) in rev-vdW-DF2, 0.49 (43%) in r²SCAN+rVV10, 0.33 (29%) in optB88-vdW and 0.29 (25%) in RPBE. In rev-vdW-DF2, all of them were too strong. RPBE's error is mostly that of NH₃ and two alkanes, which it binds too weakly or not at all. In rev-vdW-DF2, 7 differences between them of over 0.2 eV (0.61 on average) were 25% off, and 100% had the right sign. So rev-vdW-DF2 missed our pass mark (0.2 eV and 25%, with differences under 50% off and 85% right in sign). Trends between faces are barely tested. No measured case had a halogen, a precursor or a large ligand, or was on Mo or a compound."], "this_network": {"fragments": 81, "steps": {"with a saddle": 144, "with an estimated top": 4}, "layers": 11}, "how_steps_are_given": "Each functional's list is the reaction energy and the barrier (electronic, in eV), and log10 of the rate constant per second at 200, 300 and 400 °C. All are for the bare face, and count from reactants that lie apart, so crowding changes them. A rate is the constant times each reactant's coverage, and a landing's is for one site at its dose's pressure. The bonds and the prefactor are rev-vdW-DF2's, and the prefactor goes with the electronic barrier at 300 °C. The lists of fastest steps rank only scissions, chosen transfers and desorption, and not additions or most other reverse steps, which may be faster.", "cycle": {"simulation": "rev-vdW-DF2's at 300 °C", "outcome": "self-limited growth", "its last cycle's balance for each Ni atom, to two figures, without traces but with side reactions, which an endless supply of gas can make huge": "Ni(EtCp)2(g) + 24 CH3OH(g) + 16 O2(g) → Ni(s) + 17 CO2(g) + 0.67 HCHO(g) + 21 CO(g) + 55 H2(g) + 2 H2O(g)", "route": "One closed route along that cycle's net flows, for one unit of Ni. Others run beside it, so its net reaction needn't be the balance. On balance this route takes up no CH3OH.", "net": {"reaction": "Ni(EtCp)2(g) + 14 O2(g) → Ni(s) + 14 CO2(g) + 9 H2(g)", "electronic energy, and free energy at 200, 300 and 400 °C with each gas at 1 bar, in eV": {"rev-vdW-DF2": [-55.26, -60.59, -61.45, -62.33], "r²SCAN+rVV10": [-53.63, -58.96, -59.81, -60.7], "optB88-vdW": [-55.63, -60.96, -61.81, -62.69], "RPBE": [-54.84, -60.17, -61.02, -61.91]}, "agreement": "The functionals agree on the sign at 300 °C, where they differ by up to 2.00 eV, or 3% of its mean size.", "by_other_methods": {"about": "Enthalpy at 298 K, partly from measurement. The gases and the solid's free atoms are in each method, in Gaussians, with rev-vdW-DF2's vibrations. The atoms condense by their elements' measured enthalpies of sublimation (CRC Handbook, 2000), and a compound forms from its elements in rev-vdW-DF2. It has no spin–orbit coupling, whose lowering of a heavy atom would put deposition further downhill. No rate or simulation uses it. Against the tabulated enthalpies of 12 reductions of gaseous halides and oxides by H₂, the mean absolute error was 0.46 eV (20% of the mean size) in ωB97M-V, 0.55 (23%) in ωB97M(2) and 0.35 (15%) in CCSD(T). So ωB97M-V missed our pass mark (0.5 eV and 15%). On the 26 reactions by which the slabs' methods were checked, the mean absolute error was 0.72 eV (21% of the mean size) in ωB97M-V, 0.85 (25%) in ωB97M(2) and 0.32 (9.4%) in CCSD(T). On the 3 that burn ligands, the mean absolute error was 1.68 eV (2.7% of the mean size) in ωB97M-V, 1.68 (2.7%) in ωB97M(2) and 0.32 (2.1%) in CCSD(T) (on the 1 that gave a value). No scored case had Rh or Ir. The double hybrid ωB97M(2) can break down on Ni and Co complexes: it gives 4.0 eV for Ni(CO)4 → Ni + 4 CO, over twice CCSD(T)'s 1.9. No scored case had Co.", "enthalpy_at_25_°C_eV": {"ωB97M-V": -57.77, "ωB97M(2)": -57.44}}}, "doses": [{"dose": "Ni(EtCp)2", "sum": "Ni(EtCp)2(g) → Ni(s) + 14/5 CCHCHCHC* + 24/5 H2(g)", "steps": [{"step": "Ni(EtCp)2(g) → Ni(EtCp)2*", "rev-vdW-DF2": [-2.01, 0.0, 3.7, 3.7, 3.6], "r²SCAN+rVV10": [-1.93, 0.0, 3.7, 3.7, 3.6], "optB88-vdW": [-2.01, 0.0, 3.7, 3.7, 3.6], "RPBE": [0.13, 0.13, -4.0, -3.6, -3.4]}, {"step": "Ni(EtCp)2* → Ni(cyclo[C(CHCH3)CHCHCHCH])(EtCp)* + H*", "rev-vdW-DF2": [-1.76, 0.45, 9.6, 10.2, 10.7], "r²SCAN+rVV10": [-1.85, 0.47, 9.5, 10.1, 10.6], "optB88-vdW": [-1.5, 0.59, 8.2, 9.1, 9.7], "RPBE": [-0.08, 0.79, 6.1, 7.3, 8.2], "bonds_at_the_saddle": "C–H 1.46 Å", "log10_prefactor": 14.2}, {"step": "Ni(cyclo[C(CHCH3)CHCHCHCH])(EtCp)* → Ni(EtCp)* + cyclo[C(CHCH3)CHCHCHCH]*", "rev-vdW-DF2": [-0.31, 8.8, 9.6, 10.2], "r²SCAN+rVV10": [-0.16, 0.47, 7.8, 8.8, 9.5], "optB88-vdW": [-0.51, 0.21, 10.7, 11.1, 11.5], "RPBE": [-1.31, 0.09, 11.9, 12.1, 12.3], "bonds_at_the_saddle": "Ni–C 2.59 Å", "log10_prefactor": 13.0}, {"step": "Ni(EtCp)* → Ni* + (EtCp)*", "note": "Its top is the highest of several saddles.", "rev-vdW-DF2": [0.25, 0.63, 6.3, 7.3, 8.1], "r²SCAN+rVV10": [0.35, 0.67, 5.9, 6.9, 7.7], "optB88-vdW": [0.36, 0.71, 5.4, 6.6, 7.4], "RPBE": [0.85, 1.39, -1.8, 0.6, 2.4], "bonds_at_the_saddle": "Ni–C 2.78 Å", "log10_prefactor": 12.9}, {"step": "(EtCp)* → cyclo[C(CHCH3)CHCHCHCH]* + H*", "rev-vdW-DF2": [-0.3, 0.35, 10.4, 10.8, 11.1], "r²SCAN+rVV10": [-0.27, 0.36, 10.3, 10.7, 11.0], "optB88-vdW": [-0.25, 0.43, 9.5, 10.1, 10.5], "RPBE": [0.04, 0.65, 7.2, 8.2, 8.8], "bonds_at_the_saddle": "C–H 1.45 Å", "log10_prefactor": 13.9}, {"step": "cyclo[C(CHCH3)CHCHCHCH]* → cyclo[C(CHCH2)CHCHCHCH]* + H*", "times": "2", "rev-vdW-DF2": [-0.19, 0.54, 8.6, 9.3, 9.9], "r²SCAN+rVV10": [0.45, 9.5, 10.1, 10.6], "optB88-vdW": [-0.06, 0.68, 7.0, 8.1, 8.8], "RPBE": [0.11, 0.76, 6.2, 7.4, 8.2], "bonds_at_the_saddle": "C–H 1.42 Å", "log10_prefactor": 14.1}, {"step": "cyclo[C(CHCH2)CHCHCHCH]* → cyclo[C(CHCH)CHCHCHCH]* + H*", "times": "2", "rev-vdW-DF2": [-0.01, 0.61, 7.6, 8.6, 9.3], "r²SCAN+rVV10": [-0.03, 0.65, 7.2, 8.2, 8.9], "optB88-vdW": [0.05, 0.68, 6.9, 8.0, 8.7], "RPBE": [0.09, 0.71, 6.6, 7.7, 8.5], "bonds_at_the_saddle": "C–H 1.73 Å", "log10_prefactor": 14.0}, {"step": "cyclo[C(CHCH)CHCHCHCH]* → cyclo[C(CHC)CHCHCHCH]* + H*", "times": "2", "rev-vdW-DF2": [-0.04, 0.58, 8.1, 9.0, 9.6], "r²SCAN+rVV10": [0.05, 0.62, 7.6, 8.6, 9.3], "optB88-vdW": [-0.01, 0.61, 7.7, 8.7, 9.4], "RPBE": [0.02, 0.64, 7.4, 8.4, 9.2], "bonds_at_the_saddle": "C–H 1.77 Å", "log10_prefactor": 14.1}, {"step": "cyclo[C(CHC)CHCHCHCH]* → CHCHCHCHCCHC*", "times": "2", "rev-vdW-DF2": [0.61, 0.86, 4.5, 6.0, 7.1], "r²SCAN+rVV10": [0.55, 0.95, 3.5, 5.2, 6.4], "optB88-vdW": [0.67, 0.94, 3.7, 5.4, 6.5], "RPBE": [0.71, 0.96, 3.5, 5.2, 6.4], "bonds_at_the_saddle": "C–C 2.02 Å", "log10_prefactor": 13.6}, {"step": "CHCHCHCHCCHC* → CCHCHCHCCHC* + H*", "times": "2", "rev-vdW-DF2": [-0.1, 0.5, 8.9, 9.7, 10.3], "r²SCAN+rVV10": [-0.09, 0.49, 8.9, 9.7, 10.3], "optB88-vdW": [-0.1, 0.52, 8.6, 9.5, 10.1], "RPBE": [-0.09, 0.53, 8.5, 9.4, 10.0], "bonds_at_the_saddle": "C–H 1.70 Å", "log10_prefactor": 14.1}, {"step": "CCHCHCHCCHC* → CCHCHCHC* + CHC*", "times": "2", "rev-vdW-DF2": [-0.25, 0.89, 4.8, 6.4, 7.5], "r²SCAN+rVV10": [-0.1, 1.02, 3.4, 5.2, 6.5], "optB88-vdW": [-0.3, 0.86, 5.1, 6.7, 7.7], "RPBE": [-0.55, 0.64, 7.4, 8.5, 9.3], "bonds_at_the_saddle": "C–C 1.98 Å", "log10_prefactor": 14.2}, {"step": "Ni* → Ni(s)", "reaction_energy_eV": {"rev-vdW-DF2": -1.17, "r²SCAN+rVV10": -1.26, "optB88-vdW": -1.11, "RPBE": -1.05}}, {"step": "CHC* + H* → C2H2*", "times": "2/5", "rev-vdW-DF2": [-0.31, 0.82, 5.1, 6.6, 7.7], "r²SCAN+rVV10": [-0.29, 0.84, 4.9, 6.5, 7.6], "optB88-vdW": [-0.34, 0.83, 4.9, 6.5, 7.6], "RPBE": [-0.39, 0.85, 4.8, 6.3, 7.5], "bonds_at_the_saddle": "C–H 1.77 Å", "log10_prefactor": 13.8}, {"step": "C2H2* → 2 CH*", "times": "2/5", "rev-vdW-DF2": [0.32, 1.07, 2.0, 4.0, 5.3], "r²SCAN+rVV10": [0.52, 1.18, 0.8, 2.9, 4.4], "optB88-vdW": [0.28, 1.07, 2.0, 4.0, 5.3], "RPBE": [0.31, 1.09, 1.8, 3.8, 5.2], "bonds_at_the_saddle": "C–C 1.90 Å", "log10_prefactor": 13.3}, {"step": "CHC* + CH* → CHCHC*", "times": "4/5", "rev-vdW-DF2": [0.06, 0.99, 2.4, 4.2, 5.5], "r²SCAN+rVV10": [0.06, 0.95, 2.8, 4.6, 5.8], "optB88-vdW": [0.04, 1.01, 2.1, 4.0, 5.4], "RPBE": [0.03, 1.0, 2.2, 4.1, 5.4], "bonds_at_the_saddle": "C–C 2.00 Å", "log10_prefactor": 12.9}, {"step": "CHCHC* → CCHC* + H*", "times": "4/5", "rev-vdW-DF2": [0.14, 0.79, 6.0, 7.3, 8.2], "r²SCAN+rVV10": [0.15, 0.82, 5.6, 7.0, 7.9], "optB88-vdW": [0.19, 0.84, 5.3, 6.7, 7.7], "RPBE": [0.21, 0.87, 5.0, 6.5, 7.5], "bonds_at_the_saddle": "C–H 1.79 Å", "log10_prefactor": 14.2}, {"step": "CCHC* + CHC* → CCHCCHC*", "times": "4/5", "rev-vdW-DF2": [-0.48, 0.99, 2.5, 4.4, 5.7], "r²SCAN+rVV10": [-0.52, 1.02, 2.3, 4.2, 5.5], "optB88-vdW": [-0.52, 0.96, 2.9, 4.7, 6.0], "RPBE": [-0.51, 1.02, 2.2, 4.1, 5.5], "bonds_at_the_saddle": "C–C 2.15 Å", "log10_prefactor": 13.1}, {"step": "CCHCCHC* + H* → CCHCHCHC*", "times": "4/5", "rev-vdW-DF2": [-0.67, 0.56, 7.3, 8.4, 9.1], "r²SCAN+rVV10": [-0.57, 0.55, 7.4, 8.4, 9.2], "optB88-vdW": [-0.84, 0.58, 7.1, 8.2, 8.9], "RPBE": [-1.11, 0.56, 7.3, 8.3, 9.1], "bonds_at_the_saddle": "C–H 1.69 Å", "log10_prefactor": 13.3}, {"step": "2 H* → H2*, with no saddle by assumption", "times": "24/5", "note": "Many starts of H2* fell apart as they relaxed on the learned potential PET-MAD, so the simulation lets it split and rejoin with no saddle, beside any path that has one. DFT didn't test that.", "reaction_energy_eV": {"rev-vdW-DF2": 0.82, "r²SCAN+rVV10": 0.85, "optB88-vdW": 0.79, "RPBE": 0.76}}, {"step": "H2* → H2(g)", "times": "24/5", "rev-vdW-DF2": [0.26, 0.26, 11.8, 12.2, 12.4], "r²SCAN+rVV10": [0.35, 0.35, 10.9, 11.4, 11.7], "optB88-vdW": [0.2, 0.2, 12.5, 12.7, 12.9], "RPBE": [0.0, 0.0, 13.0, 13.1, 13.1], "log10_prefactor": 14.4}]}, {"dose": "O2", "sum": "14/5 CCHCHCHC* + 14 O2(g) → 14 CO2(g) + 21/5 H2(g)", "steps": [{"step": "O2(g) → O2*", "times": "14", "rev-vdW-DF2": [-1.67, 0.0, 5.2, 5.1, 5.1], "r²SCAN+rVV10": [-1.82, 0.0, 5.2, 5.1, 5.1], "optB88-vdW": [-1.73, 0.0, 5.2, 5.1, 5.1], "RPBE": [-0.91, 0.0, 5.2, 5.1, 5.1]}, {"step": "O2* → 2 O*, with no saddle by assumption", "times": "14", "note": "Many starts of O2* fell apart as they relaxed on the learned potential PET-MAD, so the simulation lets it split and rejoin with no saddle, beside any path that has one. DFT didn't test that.", "reaction_energy_eV": {"rev-vdW-DF2": -3.28, "r²SCAN+rVV10": -3.46, "optB88-vdW": -3.27, "RPBE": -3.09}}, {"step": "CCHCHCHC* + O* → CCHCHCHCO*", "times": "14/5", "rev-vdW-DF2": [0.65, 1.5, -2.3, 0.4, 2.4], "r²SCAN+rVV10": [0.62, 1.42, -1.5, 1.1, 3.0], "optB88-vdW": [0.76, 1.52, -2.5, 0.3, 2.3], "RPBE": [0.84, 1.54, -2.7, 0.1, 2.1], "bonds_at_the_saddle": "C–O 1.83 Å", "log10_prefactor": 13.6}, {"step": "CCHCHCHCO* → CHCHCHC* + CO*", "times": "14/5", "rev-vdW-DF2": [-0.65, 0.47, 8.7, 9.5, 10.1], "r²SCAN+rVV10": [-0.56, 0.55, 7.8, 8.8, 9.5], "optB88-vdW": [-0.62, 0.49, 8.5, 9.4, 10.0], "RPBE": [-0.74, 0.42, 9.3, 10.0, 10.5], "bonds_at_the_saddle": "C–C 1.85 Å", "log10_prefactor": 13.7}, {"step": "CHCHCHC* → CCHCHC* + H*", "times": "14/5", "rev-vdW-DF2": [-0.07, 0.52, 8.8, 9.6, 10.2], "r²SCAN+rVV10": [-0.01, 0.53, 8.8, 9.6, 10.2], "optB88-vdW": [-0.05, 0.57, 8.3, 9.2, 9.9], "RPBE": [-0.03, 0.59, 8.2, 9.1, 9.7], "bonds_at_the_saddle": "C–H 1.60 Å", "log10_prefactor": 14.2}, {"step": "CCHCHC* + O* → CCHCHCO*", "times": "14/5", "rev-vdW-DF2": [0.28, 1.37, -0.8, 1.7, 3.5], "r²SCAN+rVV10": [0.48, 1.5, -2.2, 0.6, 2.5], "optB88-vdW": [0.19, 1.31, -0.2, 2.2, 3.9], "RPBE": [0.02, 1.25, 0.4, 2.7, 4.3], "bonds_at_the_saddle": "C–O 1.85 Å", "log10_prefactor": 13.7}, {"step": "CCHCHCO* → CHCHC* + CO*", "times": "14/5", "rev-vdW-DF2": [-0.67, 0.52, 8.0, 8.9, 9.5], "r²SCAN+rVV10": [-0.59, 0.46, 8.5, 9.4, 10.0], "optB88-vdW": [-0.57, 0.63, 6.8, 7.9, 8.7], "RPBE": [-0.63, 0.53, 7.8, 8.7, 9.4], "bonds_at_the_saddle": "C–C 1.81 Å", "log10_prefactor": 13.4}, {"step": "CHCHC* → CHC* + CH*", "times": "14/5", "rev-vdW-DF2": [-0.06, 0.92, 3.9, 5.5, 6.7], "r²SCAN+rVV10": [-0.06, 0.89, 4.2, 5.8, 6.9], "optB88-vdW": [-0.04, 0.97, 3.3, 5.1, 6.3], "RPBE": [-0.03, 0.97, 3.3, 5.1, 6.3], "bonds_at_the_saddle": "C–C 2.00 Å", "log10_prefactor": 13.6}, {"step": "CHC* + H* → C2H2*", "times": "14/5", "values": "as above"}, {"step": "C2H2* + O* → CHCHO*", "times": "14/5", "rev-vdW-DF2": [0.75, 1.7, -4.7, -1.6, 0.6], "r²SCAN+rVV10": [0.72, 1.69, -4.7, -1.5, 0.7], "optB88-vdW": [0.66, 1.69, -4.7, -1.5, 0.7], "RPBE": [0.51, 1.72, -4.9, -1.7, 0.5], "bonds_at_the_saddle": "C–O 1.77 Å", "log10_prefactor": 13.3}, {"step": "CHCHO* → HCO* + CH*", "times": "14/5", "rev-vdW-DF2": [0.09, 0.77, 4.8, 6.2, 7.2], "r²SCAN+rVV10": [0.4, 0.91, 3.4, 5.0, 6.2], "optB88-vdW": [0.11, 0.82, 4.3, 5.8, 6.8], "RPBE": [0.18, 0.85, 4.0, 5.5, 6.5], "bonds_at_the_saddle": "C–C 1.92 Å", "log10_prefactor": 13.0}, {"step": "CH* + O* → HCO*", "times": "28/5", "rev-vdW-DF2": [0.52, 1.46, -2.2, 0.5, 2.4], "r²SCAN+rVV10": [0.6, 1.5, -2.7, 0.2, 2.1], "optB88-vdW": [0.49, 1.47, -2.3, 0.4, 2.4], "RPBE": [1.47, -2.3, 0.5, 2.4], "bonds_at_the_saddle": "C–O 1.78 Å", "log10_prefactor": 13.4}, {"step": "HCO* → CO* + H*", "times": "42/5", "rev-vdW-DF2": [-1.26, 0.21, 11.3, 11.7, 11.9], "r²SCAN+rVV10": [-1.22, 0.16, 11.8, 12.1, 12.2], "optB88-vdW": [-1.21, 0.25, 10.9, 11.3, 11.6], "RPBE": [-1.31, 0.22, 11.2, 11.6, 11.8], "bonds_at_the_saddle": "C–H 1.17 Å", "log10_prefactor": 13.5}, {"step": "CO* + O* → CO2*", "times": "14", "rev-vdW-DF2": [1.13, 1.62, -3.8, -0.8, 1.4], "r²SCAN+rVV10": [1.22, 1.52, -2.7, 0.1, 2.1], "optB88-vdW": [1.07, 1.62, -3.7, -0.7, 1.4], "RPBE": [0.49, 1.59, -3.4, -0.5, 1.6], "bonds_at_the_saddle": "O–C 1.59 Å", "log10_prefactor": 13.5}, {"step": "CO2* → CO2(g)", "times": "14", "rev-vdW-DF2": [0.15, 0.15, 12.5, 12.6, 12.7], "r²SCAN+rVV10": [0.22, 0.22, 11.8, 12.0, 12.2], "optB88-vdW": [0.21, 0.21, 11.9, 12.1, 12.3], "RPBE": [-0.08, 0.0, 13.0, 13.1, 13.1], "log10_prefactor": 14.0}, {"step": "2 H* → H2*, with no saddle by assumption", "times": "21/5", "values": "as above"}, {"step": "H2* → H2(g)", "times": "21/5", "values": "as above"}]}]}, "competing_reactions": {"fastest_steps_of_each_reactant_and_ligand": {"Ni(EtCp)2*": [{"step": "Ni(EtCp)2* → Ni(cyclo[C(CHCH3)CHCHCHCH])(EtCp)* + H*", "values": "as above"}, {"step": "Ni(EtCp)2* + H* → Ni(EtCp)* + EtCpH*", "note": "Its top isn't a converged saddle, but is held where a learned potential's was.", "rev-vdW-DF2": [-1.13, 9.0, 9.7, 10.2], "r²SCAN+rVV10": [-1.09, 0.27, 10.2, 10.7, 11.0], "optB88-vdW": [-1.18, 0.39, 8.9, 9.6, 10.1], "RPBE": [-0.79, 0.63, 6.4, 7.5, 8.3], "log10_prefactor": 13.1}, {"step": "Ni(EtCp)2* → Ni(EtCp)* + (EtCp)*", "note": "Its top isn't a converged saddle, but is held where a learned potential's was.", "rev-vdW-DF2": [-1.78, 0.51, 7.3, 8.1, 8.7], "r²SCAN+rVV10": [-1.74, 0.47, 7.8, 8.5, 9.0], "optB88-vdW": [-1.75, 0.6, 6.3, 7.3, 8.0], "RPBE": [-1.42, 1.02, 1.9, 3.7, 4.9], "log10_prefactor": 12.6}, {"step": "Ni(EtCp)2* → Ni(EtCp)2(g)", "rev-vdW-DF2": [2.01, 2.01, -2.1, 1.6, 4.1], "r²SCAN+rVV10": [1.93, 1.93, -1.3, 2.2, 4.7], "optB88-vdW": [2.01, 2.01, -2.2, 1.5, 4.1], "RPBE": [-0.13, 0.0, 13.0, 13.1, 13.1], "log10_prefactor": 19.2}], "O2*": [{"step": "O2* → 2 O*", "rev-vdW-DF2": [-3.28, 0.04, 12.4, 12.4, 12.5], "r²SCAN+rVV10": [-3.46, 0.01, 12.7, 12.7, 12.7], "optB88-vdW": [-3.27, 0.04, 12.3, 12.4, 12.4], "RPBE": [-3.09, 0.07, 12.0, 12.1, 12.2], "bonds_at_the_saddle": "O–O 1.51 Å", "log10_prefactor": 12.7}, {"step": "O2* → O2(g)", "rev-vdW-DF2": [1.67, 1.67, -0.8, 2.2, 4.2], "r²SCAN+rVV10": [1.82, 1.82, -2.5, 0.8, 3.1], "optB88-vdW": [1.73, 1.73, -1.4, 1.7, 3.8], "RPBE": [0.91, 0.91, 7.3, 8.9, 10.0], "log10_prefactor": 16.9}], "CH3OH*": [{"step": "CH3OH* → CH3OH(g)", "rev-vdW-DF2": [0.58, 0.58, 10.4, 11.3, 11.9], "r²SCAN+rVV10": [0.75, 0.75, 8.6, 9.8, 10.6], "optB88-vdW": [0.63, 0.63, 9.8, 10.8, 11.5], "RPBE": [0.0, 0.0, 13.0, 13.1, 13.1], "log10_prefactor": 16.4}, {"step": "CH3OH* → CH2OH* + H*", "rev-vdW-DF2": [0.05, 0.81, 5.7, 6.9, 7.7], "r²SCAN+rVV10": [0.02, 0.98, 3.8, 5.4, 6.5], "optB88-vdW": [0.19, 0.91, 4.6, 6.0, 7.0], "RPBE": [0.42, 0.93, 4.5, 5.9, 6.9], "bonds_at_the_saddle": "C–H 1.56 Å", "log10_prefactor": 14.0}, {"step": "CH3OH* → CH3O* + H*", "rev-vdW-DF2": [-0.59, 0.9, 5.5, 6.9, 7.8], "r²SCAN+rVV10": [-0.82, 0.88, 5.8, 7.1, 8.0], "optB88-vdW": [-0.56, 0.95, 5.0, 6.4, 7.4], "RPBE": [-0.31, 1.06, 3.8, 5.4, 6.6], "bonds_at_the_saddle": "O–H 1.31 Å", "log10_prefactor": 14.8}], "(EtCp)*": [{"step": "(EtCp)* → cyclo[C(CHCH3)CHCHCHCH]* + H*", "values": "as above"}, {"step": "(EtCp)* + O* → cyclo[C(CHCH3)CHCHCHCH]* + OH*", "rev-vdW-DF2": [-0.07, 0.98, 3.8, 5.4, 6.5], "r²SCAN+rVV10": [-0.24, 0.84, 5.4, 6.7, 7.6], "optB88-vdW": [-0.07, 0.98, 3.9, 5.4, 6.6], "RPBE": [0.22, 1.08, 2.9, 4.6, 5.8], "bonds_at_the_saddle": "C–H 1.44 Å, H–O 1.14 Å", "log10_prefactor": 14.1}]}, "the_precursor_alone": {"about": "One dose and purge of the precursor on the clean face at 400 °C, in rev-vdW-DF2's simulation.", "gases_given_off_less_taken_up_per_nm2": {"H2(g)": 8.6, "Ni(EtCp)2(g)": -1.8}, "left_on_each_nm2": {"CCHCHCHC*": 4.9, "CCHCCHC*": 0.082}, "one_of_its_routes": "Ni(EtCp)2(g) → Ni(s) + 14/5 CCHCHCHC* + 24/5 H2(g)", "steps": [{"step": "Ni(EtCp)2(g) → Ni(EtCp)2*", "values": "as above"}, {"step": "Ni(EtCp)2* → Ni(cyclo[C(CHCH3)CHCHCHCH])(EtCp)* + H*", "values": "as above"}, {"step": "Ni(cyclo[C(CHCH3)CHCHCHCH])(EtCp)* → Ni(EtCp)* + cyclo[C(CHCH3)CHCHCHCH]*", "values": "as above"}, {"step": "Ni(EtCp)* → Ni* + (EtCp)*", "values": "as above"}, {"step": "(EtCp)* → cyclo[C(CHCH3)CHCHCHCH]* + H*", "values": "as above"}, {"step": "cyclo[C(CHCH3)CHCHCHCH]* → cyclo[C(CHCH2)CHCHCHCH]* + H*", "times": "2", "values": "as above"}, {"step": "cyclo[C(CHCH2)CHCHCHCH]* → cyclo[C(CHCH)CHCHCHCH]* + H*", "times": "2", "values": "as above"}, {"step": "cyclo[C(CHCH)CHCHCHCH]* → cyclo[C(CHC)CHCHCHCH]* + H*", "times": "2", "values": "as above"}, {"step": "cyclo[C(CHC)CHCHCHCH]* → CHCHCHCHCCHC*", "times": "2", "values": "as above"}, {"step": "CHCHCHCHCCHC* → CCHCHCHCCHC* + H*", "times": "2", "values": "as above"}, {"step": "CCHCHCHCCHC* → CCHCHCHC* + CHC*", "times": "2", "values": "as above"}, {"step": "CHC* → CH* + C*", "times": "2/5", "rev-vdW-DF2": [0.44, 1.3, -0.6, 1.7, 3.4], "r²SCAN+rVV10": [0.66, 1.51, -2.8, -0.1, 1.8], "optB88-vdW": [0.42, 1.31, -0.7, 1.6, 3.3], "RPBE": [0.5, 1.35, -1.1, 1.3, 3.1], "bonds_at_the_saddle": "C–C 1.96 Å", "log10_prefactor": 13.2}, {"step": "CH* → C* + H*", "times": "2/5", "rev-vdW-DF2": [0.43, 1.3, 0.7, 3.0, 4.5], "r²SCAN+rVV10": [0.42, 1.27, 1.0, 3.2, 4.7], "optB88-vdW": [0.48, 1.36, 0.1, 2.5, 4.1], "RPBE": [0.58, 1.43, -0.7, 1.8, 3.5], "bonds_at_the_saddle": "C–H 1.73 Å", "log10_prefactor": 14.4}, {"step": "CHC* + C* → CCHC*", "times": "4/5", "rev-vdW-DF2": [-0.23, 1.04, 2.1, 4.0, 5.4], "r²SCAN+rVV10": [-0.21, 0.98, 2.7, 4.5, 5.8], "optB88-vdW": [-0.25, 1.03, 2.1, 4.1, 5.4], "RPBE": [-0.34, 0.99, 2.5, 4.4, 5.7], "bonds_at_the_saddle": "C–C 2.03 Å", "log10_prefactor": 13.1}, {"step": "CCHC* + CHC* → CCHCCHC*", "times": "4/5", "values": "as above"}, {"step": "CCHCCHC* + H* → CCHCHCHC*", "times": "4/5", "values": "as above"}, {"step": "2 H* → H2*, with no saddle by assumption", "times": "24/5", "values": "as above"}, {"step": "H2* → H2(g)", "times": "24/5", "values": "as above"}, {"step": "Ni* → Ni(s)", "values": "as above"}]}, "by_thermodynamics": {"about": "Each reactant's most favourable overall reaction by itself or with the film, whatever its rate, among the calculated solids and this network's gases, by rev-vdW-DF2's free energy at 300 °C.", "Ni(EtCp)2": {"reaction": "Ni(EtCp)2(g) → Ni(s) + 19/2 C(s) + 9/2 CH4(g)", "electronic energy, and free energy at 200, 300 and 400 °C with each gas at 1 bar, in eV": {"rev-vdW-DF2": [-5.77, -7.82, -8.19, -8.54], "r²SCAN+rVV10": [-5.61, -7.66, -8.03, -8.39], "optB88-vdW": [-5.9, -7.95, -8.33, -8.68], "RPBE": [-4.84, -6.89, -7.26, -7.62]}, "agreement": "The functionals agree on the sign at 300 °C, where they differ by up to 1.07 eV, or 13% of its mean size."}, "O2": {"reaction": "2 Ni(s) + O2(g) → 2 NiO(s)", "electronic energy, and free energy at 200, 300 and 400 °C with each gas at 1 bar, in eV": {"rev-vdW-DF2": [-2.99, -2.14, -1.96, -1.79], "r²SCAN+rVV10": [-5.02, -4.16, -3.99, -3.82], "optB88-vdW": [-3.4, -2.54, -2.37, -2.2], "RPBE": [-2.08, -1.22, -1.05, -0.88]}, "agreement": "The functionals agree on the sign at 300 °C, where they differ by up to 2.94 eV, or 126% of its mean size."}, "CH3OH": {"reaction": "CH3OH(g) → 1/4 CO2(g) + 3/4 CH4(g) + 1/2 H2O(g)", "electronic energy, and free energy at 200, 300 and 400 °C with each gas at 1 bar, in eV": {"rev-vdW-DF2": [-0.68, -0.99, -1.04, -1.09], "r²SCAN+rVV10": [-0.7, -1.01, -1.06, -1.11], "optB88-vdW": [-0.68, -0.99, -1.04, -1.1], "RPBE": [-0.78, -1.09, -1.15, -1.2]}, "agreement": "The functionals agree on the sign at 300 °C, where they differ by up to 0.11 eV, or 10% of its mean size."}}, "decomposition_in_the_gas": {"method": "Single points in Gaussian bases in our DFT code, on PBE0-D3(BJ) structures, for the single steps that a search with the learned potential OrbMol-v2 found likeliest. Saddles have transition-state theory's rates, and bonds that break without one a ceiling, from rejoining at every collision. The rates are for 10 Pa of the vapour in 100 Pa of N2, and are forward ones alone, so less is lost where the products rejoin. Surfaces, chains and routes of several steps aren't counted, and can be far faster. Against 5 measured rates of silanes' and aluminium alkyls' eliminations at high pressure, the rates were off by a mean factor of 18.1 in ωB97M-V, 19.8 in PBE0-D3(BJ) and 86.0 in r²SCAN-D4. As free-energy barriers, in ωB97M-V, 8 differences between them of over 0.2 eV (0.68 on average) were 29% off, and 100% had the right sign. So ωB97M-V missed our pass mark (tenfold, with differences under 50% off and 85% right in sign). No transition metal's rate was checked, nor the slowing at low pressure. These rates aren't in the simulation.", "Ni(EtCp)2": {"fastest_at_400_°C": "Ni(EtCp)2 → NiH(EtCp) + cyclo[C(CHCH3)CHCHCHCH]", "log10 of a ceiling on the calculated channels' forward rate per second at 200, 300 and 400 °C": {"ωB97M-V": [-12.8, -8.1, -4.6], "PBE0-D3(BJ)": [-11.4, -7.0, -3.7], "r²SCAN-D4": [-8.5, -4.0, -0.8], "ωB97M(2)": [-11.2, -6.0, -2.4]}}, "O2": {"fastest_at_400_°C": "O2 → 2 O", "log10 of a ceiling on the calculated channels' forward rate per second at 200, 300 and 400 °C": {"ωB97M-V": [-48.3, -38.7, -32.0], "PBE0-D3(BJ)": [-49.1, -39.4, -32.5], "r²SCAN-D4": [-51.4, -41.2, -34.1], "ωB97M(2)": [-47.9, -38.4, -31.7], "CCSD(T)": [-45.8, -36.6, -30.2]}}, "CH3OH": {"fastest_at_400_°C": "CH3OH → CH3 + OH", "log10 of a ceiling on the calculated channels' forward rate per second at 200, 300 and 400 °C": {"ωB97M-V": [-27.2, -20.1, -15.0], "PBE0-D3(BJ)": [-26.3, -19.3, -14.4], "r²SCAN-D4": [-24.5, -17.9, -13.2], "ωB97M(2)": [-27.5, -20.3, -15.2], "CCSD(T)": [-26.8, -19.7, -14.8]}}}}, "simulated_growth": {"about": "Simulated every 25 °C. Growth is the metal's atoms a nm² in the last cycle, and counts from 0.15. It's unlimited, as in chemical vapour deposition, if it's over 30 or if a dose of the precursor by itself still deposits over a quarter as much after 200 to 1,900 s of it, on the shared steps, which lack any traps or routes that this cycle's add. That deposit may then still be changing, by tenfold or more. What one reactant deposits otherwise is named at about that share, and etching is a net loss of the metal. Such rates assume an endless supply of gas. Self-limited growth needn't be saturated, since the cycle may clear the residues that stop a reactant by itself. A window is where growth is self-limited, the metal's share of the deposit is within 9 at.% of the film's, the precursor doesn't go on depositing with its residues, and no foreign solid is named. One is named only if it's favoured at the end of every dose (in unlimited growth, of the precursor's), among the elements and the incomplete set of compounds, nearly all binary, that were calculated. The face also has to hold over one atom a nm² of each of its foreign elements, even if only in whole ligands, so a solid may be favoured within a window too. Of several, the one that gains most for each of its atoms is named, though another may be more stable. All four functionals put every checked deposition from a halide, a carbonyl or RuO4 too far uphill, by about half of its enthalpy's mean size, so a lack of growth, or etching, may be false even where they agree.", "doubt": "With no Hubbard U, rev-vdW-DF2 forms NiO from its elements with a static energy of -1.50 eV, 40% less in size than r²SCAN+rVV10's -2.51, so it may miss an oxide. The precursor's carbon has no sink in the model's main runs, so any that stays shuts the face, and limits the growth by assumption. A lack of deposition by the precursor alone, or a window's upper end, is therefore no sign that it's stable. In the other limit, if its carbon can also become graphite with no barrier, which may be too easy, the precursor alone first goes on depositing at 350 °C in rev-vdW-DF2. Only bare C atoms and chains become graphite, so any other fragments can jam the face, and delay that by over 100 K. NiO leaves as fast as its vapour pressure in the model allows at 550 to 650 °C in RPBE. That rate is an upper bound, and the pressure can be several powers of ten off, so any etching, onset or end of growth there is unsure. Near or below the simulated amounts of O*, DFT's layers rebuild the face or react, so their saturation is unsure, and a real face may go on reacting.", "rev-vdW-DF2": {"outcomes": {"50 °C": "no growth of Ni, with solid NiO favoured", "75 °C": "no growth of Ni, with solid C favoured", "100 °C": "no growth of Ni, with solid NiO favoured", "125 to 150 °C": "self-limited growth, with solid C favoured", "175 to 650 °C": "self-limited growth"}, "°C": [100, 150, 200, 250, 300, 350, 400], "Ni in a cycle": [0, 0.42, 0.44, 1.8, 1.8, 1.7, 1.6], "Ni from the precursor alone, with no sink for its carbon": [0, 0, 0, 0, 0, 0, 0], "Ni from the precursor alone, if its residues can form solids, and its carbon graphite, with no barrier": [0, 0, 0, 0, 0, 2.5, 3.4], "C left in broken ligands by its first dose": [21, 21, 20, 25, 25, 25, 25], "at_100_°C_where_the_cycles_give_no_growth": {"left_on_each_nm2": {"O*": 12, "NiO(EtCp)*": 1.9, "CHCCHC*": 0.87}}}, "r²SCAN+rVV10": {"outcomes": {"50 to 100 °C": "no growth of Ni, with solid NiO favoured", "125 °C": "no growth of Ni, with solid C favoured", "150 to 200 °C": "no growth of Ni", "225 to 475 °C": "self-limited growth", "500 to 650 °C": "no growth of Ni"}, "°C": [100, 150, 200, 250, 300, 350, 400], "Ni in a cycle": [0, 0.0078, 0.11, 1.3, 1.8, 1.6, 1.1], "Ni from the precursor alone, with no sink for its carbon": [0, 0, 0, 0, 0, 0, 0], "Ni from the precursor alone, if its residues can form solids, and its carbon graphite, with no barrier": [0, 0, 0, 0, 0, 2.5, 4.6], "C left in broken ligands by its first dose": [21, 21, 21, 25, 25, 25, 24], "at_200_°C_where_the_cycles_give_no_growth": {"left_on_each_nm2": {"CO*": 9.4, "O*": 4.6}, "most_limiting_step": "CO* → CO(g), in the dose and purge of Ni(EtCp)2. Its barrier on the bare face is 2.03 eV. Made ten times faster both ways, it raises the growth a few cycles later from 0.11 to 0.51, the most of 52 tried that pile up no residue. Over the last 20 of 200 more cycles the mean growth is 0.51 with that haste, and 0.11 without."}}, "optB88-vdW": {"outcomes": {"50 to 125 °C": "no growth of Ni, with solid NiO favoured", "150 to 650 °C": "self-limited growth"}, "°C": [100, 150, 200, 250, 300, 350, 400], "Ni in a cycle": [0, 0.41, 0.71, 1.8, 1.8, 1.7, 1.7], "Ni from the precursor alone, with no sink for its carbon": [0, 0, 0, 0, 0, 0, 0], "Ni from the precursor alone, if its residues can form solids, and its carbon graphite, with no barrier": [0, 0, 0, 0, 0, 2.5, 2.8], "C left in broken ligands by its first dose": [21, 20, 19, 25, 25, 25, 25], "at_125_°C_where_the_cycles_give_no_growth": {"left_on_each_nm2": {"O*": 11, "NiO(EtCp)*": 2.3, "CHCCHC*": 0.093}}}, "RPBE": {"outcomes": {"50 to 200 °C": "no growth of Ni, with solid NiO favoured", "225 to 575 °C": "no growth of Ni", "600 to 650 °C": "etching"}, "°C": [100, 150, 200, 250, 300, 350, 400], "Ni in a cycle": [0, 0, 0, 0, 0, 0, 0], "Ni from the precursor alone, with no sink for its carbon": [0, 0, 0, 0, 0, 0, 0], "Ni from the precursor alone, if its residues can form solids, and its carbon graphite, with no barrier": [0, 0, 0, 0, 0, 0, 0], "C left in broken ligands by its first dose": [0, 0, 0, 0, 0, 0, 0], "at_400_°C_where_the_cycles_give_no_growth": {"left_on_each_nm2": {"O*": 5.2}}}, "rev-vdW-DF2, if every adsorbate crowds every other": {"50 to 100 °C": "no growth of Ni, with solid NiO favoured", "125 to 250 °C": "no growth of Ni, with solid C favoured", "275 to 350 °C": "self-limited growth, with solid C favoured", "375 °C": "self-limited growth", "400 to 625 °C": "no growth of Ni", "650 °C": "self-limited growth"}}, "one_simulated_cycle": {"about": "Cycle 3 of rev-vdW-DF2's simulation at 300 °C, on each nm². Only the largest amounts are given.", "doses": [{"dose": "Ni(EtCp)2", "gases_given_off_less_taken_up": {"H2(g)": 9.0, "CO(g)": 4.2, "Ni(EtCp)2(g)": -1.8, "CO2(g)": 0.019}, "left_after_its_purge": {"CCHCHCHC*": 4.5, "CO*": 0.32, "CCHCCHC*": 0.12, "CCHCHC*": 0.079}}, {"dose": "O2", "gases_given_off_less_taken_up": {"O2(g)": -29, "CO2(g)": 24, "H2(g)": 5.3, "H2O(g)": 1.6}, "left_after_its_purge": {"O*": 9.5}}, {"dose": "CH3OH", "gases_given_off_less_taken_up": {"H2(g)": 83, "CH3OH(g)": -43, "CO(g)": 33, "CO2(g)": 5.8, "H2O(g)": 1.9, "HCHO(g)": 1.2}, "left_after_its_purge": {"CO*": 3.1, "O*": 1.9}}]}, "simulated_window_up_to_400_°C": {"rev-vdW-DF2": "175 to 400 °C", "r²SCAN+rVV10": "225 to 400 °C", "optB88-vdW": "150 to 400 °C", "RPBE": "none", "agreement": "The functionals disagree on whether there is one.", "rev-vdW-DF2, if every adsorbate crowds every other": "375 °C", "what the precursor's own deposition leaves of each window if its carbon can also become graphite with no barrier": {"rev-vdW-DF2": "175 to 325 °C", "r²SCAN+rVV10": "225 to 300 °C", "optB88-vdW": "150 to 325 °C"}, "caveat": "Within rev-vdW-DF2's window, a long dose of the precursor by itself favours solid C. It might go on decomposing on that solid, which the model can't show, so a real window may end far lower.", "solids_within_a_cycle": "At 300 °C rev-vdW-DF2 favours solid C after Ni(EtCp)2, by 0.95 eV an atom; and NiO after O2, by 0.41 eV an atom; and C after CH3OH, by 0.57 eV an atom. The model keeps such atoms on top, for another dose to remove, so a real film may be less pure, or that solid.", "self-limited growth, without the window's other conditions": {"rev-vdW-DF2": "125 to 400 °C", "r²SCAN+rVV10": "225 to 400 °C", "optB88-vdW": "150 to 400 °C", "RPBE": "none"}}}